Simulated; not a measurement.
{"formula": "TiCr2", "space_group": "P6_3/mmc", "property": "the bulk modulus, at the volume where the RPA's energy is least", "method": {"name": "the RPA on the bulk modulus, starting from the crystal as relaxed in r²SCAN", "program": "VASP 6.6.1; our DFT code", "by_quantity": ["bulk modulus: RPA"], "in_general": "Exact exchange plus correlation in the random-phase approximation (RPA), on r²SCAN's orbitals (usually PBEsol's with Na), at five volumes, without vibrations. The ground state's method gives the curve's shape. Against measurements listed by Goldzak et al. (2022) and Levämäki et al. (2014), it missed on average by 2% for seven simple insulators, 4% for ten nonmagnetic transition metals and 7% for five soft metals. r²SCAN missed by 3, 8 and 6%. VASP gives the exchange and correlation energies, or our DFT code for a soft metal, and the other repeats them only in a separate check. Our own scripts choose the cells, combine and extrapolate the runs, and fit the curve.", "caveats": ["The error is judged from the energies' scatter and their changes with the settings, and from the error of the volume, on which a modulus depends steeply. It leaves out the RPA's own error."]}, "notes": ["VASP calculated the energy by the RPA, with exact exchange, on r²SCAN's orbitals, at 10.85, 11.99, 13.25, 14.64 and 16.18 Å³ per atom. The cell's shape changes as it does under a slight pressure in r²SCAN. At each volume, r²SCAN relaxed the atoms.", "The error is judged from the energies' scatter and their changes with the settings, and from the error of the volume, on which a modulus depends steeply. It leaves out the RPA's own error. The calculations went as far as 32 k-points, with reduced cutoffs on the finest mesh."], "values": {"bulk_modulus_by_the_RPA_in_GPa": 189}, "structure": {"cell": {"a": 4.856, "c": 7.784}, "sites": [["Ti", "4f", "1/3", "2/3", 0.0604], ["Cr", "2a", 0, 0, 0], ["Cr", "6h", 0.8301, 0.6602, 0.25]], "relaxed_in": "r²SCAN", "starting_structure": "a measured one from the Crystallography Open Database"}, "notes_on_the_results": {"notes": ["Bulk modulus by the RPA: 189 ± 14 GPa, at zero pressure and without vibrations. That is at 13.75 Å³ per atom, where its energy is least.", "From the same cells r²SCAN gives 212 GPa, at its own 13.25 Å³ per atom, and 182 at the RPA's volume.", "At those volumes the RPA's energy lies 519, 150, 0, 17 and 178 meV per atom above the lowest of them, and r²SCAN's figures are 397, 93, 0, 82 and 305.", "r²SCAN's curve is scaled and tilted to fit the RPA's energies, which scatter about it by 2.7 meV per atom. The symmetry is kept, so nothing here tests whether the crystal is stable."], "on_the_method": {"uncertainty_of_the_calculation": {"bulk modulus": "13 GPa"}}}, "run_times": {"this_calculation": ["Our DFT code, r²SCAN relaxation in a fixed cell, 7 runs (12 atoms, 700 k-points): from 7 s (1 step) to 13 s (4 steps) on 16 vCPUs (AMD EPYC), summing to 65 s."]}}